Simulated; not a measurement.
{"formula": "Al4SiO8", "space_group": "C2/m", "property": "point defect", "of": {"defect": "F on O's site", "site": ["O", "4i", 0.1577, 0, 0.2116]}, "method": {"name": "r²SCAN supercell at one k-point, searched from several starting structures in PBEsol, corrected for its size, and set against HSE06's band edges", "program": "VASP 6.6.1, with our DFT code for the band edges and the permittivity, and pydefect 0.10.1 for the correction"}, "notes": ["The remaining notes are on the crystal's structure and ground state.", "The gap in r²SCAN is typically 20 to 30% too narrow, by our tests."], "caution": "Some of these results are doubtful; see the notes after them.", "structure": {"cell": {"a": 11.779, "b": 2.854, "c": 9.036, "beta": 125.56}, "sites": [["Al", "4i", 0.2415, 0, 0.6399], ["Al", "4i", 0.4611, 0, 0.2804], ["Si", "2a", 0, 0, 0], ["O", "4i", 0.1116, 0, 0.6974], ["O", "4i", 0.1577, 0, 0.2116], ["O", "4i", 0.3558, 0, 0.5391], ["O", "4i", 0.4427, 0, 0.0728]], "relaxed_in": "r²SCAN", "starting_structure": "a calculated one from the Open Quantum Materials Database"}, "values": {"host_band_gap_eV": 6.63, "stable_charges": [1, -1], "transition_levels": [{"charges": "+1/-1", "above_valence_band_eV": 5.88, "below_conduction_band_eV": 0.75}], "formation_energy_with_fermi_level_at_valence_band_top_eV": {"+1": -2.92, "0": 3.46, "-1": 8.83}, "formation_energy_with_fermi_level_in_mid_gap_eV": 0.39, "growth_for_these_energies": {"favours_the_defect": "most", "chemical_potentials_from_elements_at_0_K_eV": {"F": -4.88, "O": -4.56}, "in_equilibrium_with": ["the phases into which the crystal would decompose, in its place", "elemental Si", "solid Al₂O₃ from the Materials Project", "solid Al₂SiO₅ from the Materials Project", "solid Al₂SiO₄F₂ from the Materials Project"]}}, "ground_state": {"method": "r²SCAN", "program": "our DFT code", "energy_above_hull_meV_per_atom": 61, "magnetic_order": "none"}, "notes_on_the_results": {"notes": ["Charges from +1 to −1 were calculated, in a supercell of 104 atoms whose images lie 10.7 Å apart. There, at one mean-value k-point, away from Γ, VASP relaxed 13 defect structures with PBEsol, and then, with r²SCAN, the best at each charge that the defect held. A relaxation stops, often at its first step in the second functional, once it is predicted to gain under 4 meV more in the first or 8 meV in the second, and that gain is counted. One that runs out of steps may have up to 50 meV left. The size correction (after Kumagai and Oba) uses a static permittivity of 7.1 to 10.0 by axis. Of three sites it is on the one that is lowest at a charge of +1, by 0.47 and 0.77 eV in PBEsol. Its other charges were started only there, and on another site its levels may differ. Of the four sites that O has, only three were calculated.", "Aligned by the mean electrostatic potential, HSE06's valence-band top lies 0.94 eV below r²SCAN's, and its conduction-band bottom 0.15 eV above r²SCAN's, whose gap is 5.54 eV with the supercell's settings. Unless it is said below, a deep level stays put while those edges move, so its depth changes by that edge's shift.", "The level (+1/−1) takes more than one electron at once (negative U), and there the charge 0 lies 0.50 eV higher.", "At a charge of +1, it has 1 Si at 1.93 Å and 2 Al at 1.94 Å, where O had 1 Si at 1.72 Å and 2 Al at 1.84 Å. At a charge of −1, it has 2 Al at 1.82 Å, where O had 1 Si at 1.72 Å and 2 Al at 1.84 Å (of which 1 Si is now 2.26 Å away), and lies 0.5 Å off the site.", "These energies put the crystal 61 meV per atom above its competing phases of other formulas, so it is taken as level with them, which narrows the chemical potentials' range or fixes them.", "F₂ and O₂ are taken as no richer than at 1000 K and 1 bar, and all else is at 0 K. With the Fermi level less than 2.92 eV above the valence-band top its energy is below zero, so it would form until it had pushed the Fermi level back. No growth is in equilibrium with so unstable a crystal. Its own atoms' chemical potentials are on average 0.06 eV higher than those that are used, and one element's may be many times that, which would shift the formation energies, but not the levels.", "Only the nearest neighbours are listed, so longer bonds may be left out. HSE06 often makes so wide a gap too narrow, by a few tenths of an eV or, in the widest, by over 2 eV, so levels may lie further from one edge or both than is given, and one just inside the true gap may be missed. The edges' error also passes into the formation energies of charged states, and of those with a shallow or localised carrier."], "on_the_method": {"known_error": "Twenty donors' levels were 0.15 eV from measured ones on average, but the seven deeper than 0.1 eV were 0.4 off and the worst 1.4; formation energies were 0.5 eV off for Schottky and Frenkel pairs, nearly all in halides, and a like calculation of neutral oxygen vacancies was 0.8 eV off."}}, "run_times": {"this_property": ["Our DFT code, r²SCAN single point (13 atoms, 80 k-points): 5 s on 4 vCPUs (Intel Xeon 6975P-C).", "Our DFT code, HSE06 single point with band energies (13 atoms, 48 k-points, bands at 1 k-point): 3.9 min on 16 vCPUs (AMD EPYC).", "Our DFT code, r²SCAN single point with band energies (13 atoms, 144 k-points, bands at 4 k-points): 7 s on 4 vCPUs (AMD EPYC).", "Our DFT code, r²SCAN DFPT Γ-point phonons, permittivity and Born charges with their ground state (13 atoms, 80 k-points, further k-points of its own for the field's response): 16 s on 16 vCPUs (AMD EPYC).", "pydefect, finite-size charge corrections, 12 runs: 2 to 3 s each on 4 vCPUs (AMD EPYC), summing to 33 s.", "Its runs, timed or not, include those on the perfect crystal, and any on an element, but not those behind its hull of competing phases."]}}